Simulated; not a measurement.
{"formula": "KHgAuS2", "space_group": "P2/c", "property": "spin–orbit splittings at the band edges", "method": {"name": "r²SCAN with spin–orbit coupling", "program": "dft", "known_error": "In our tests on 11 semiconductors with no atom heavier than tellurium, r²SCAN's split-off energies were typically 5% under the measured ones (in Carrier and Wei, arXiv:cond-mat/0403409), while its gaps are usually too narrow, and its spin splittings have had only one test against measurement (Sakano et al., arXiv:1205.3005)."}, "notes": ["The bands, and so the gap, were made self-consistent with spin–orbit coupling, with no atom moved.", "The crystal has an inversion, which with time reversal keeps every level twofold, so no band's spins are split.", "Coordinates of k are in the reciprocal axes of the conventional cell.", "The remaining notes are on the crystal's structure and ground state.", "The gap in r²SCAN+rVV10 is typically 20 to 30% too narrow, by our tests."], "structure": {"cell": {"a": 6.721, "b": 5.405, "c": 7.324, "beta": 105.38}, "sites": [["K", "2e", 0, 0.3012, 0.25], ["Hg", "2f", 0.5, 0.9883, 0.25], ["Au", "2b", 0.5, 0.5, 0], ["S", "4g", 0.2535, 0.192, 0.9486]], "relaxed_in": "r²SCAN+rVV10", "starting_structure": "a calculated one from the Alexandria database"}, "values": {"r²SCAN_gap_without_the_coupling_eV": 1.83, "r²SCAN_gap_with_the_coupling_eV": 1.8, "valence_top_at": "zone-boundary point k = (0.5, 0.5, 0)", "conduction_bottom_at": "near k = (0, 0.17, 0)", "valence_spin_splitting_meV": 0, "valence_spin_splitting_coefficient_α_eV_Å": 0, "conduction_spin_splitting_meV": 0, "conduction_spin_splitting_coefficient_α_eV_Å": 0}, "ground_state": {"method": "r²SCAN+rVV10", "program": "dft", "energy_above_hull_meV_per_atom": 33, "magnetic_order": "none"}, "notes_on_the_results": {"notes": ["Without the coupling, neither edge is a threefold level that lies clear of the other bands, so no split-off energy is given."]}, "run_times": {"this_property": ["r²SCAN single point, 2 runs (10 atoms): 17 s (40 k-points) and 30 s (150 k-points) on 4 vCPUs (Intel Xeon).", "r²SCAN single point with band energies, 3 runs (10 atoms, 40 k-points): from 20 s (bands at 48 k-points) to 26 s (bands at 67 k-points) on 4 vCPUs (Intel Xeon), summing to 66 s.", "r²SCAN+SOC single point with band energies (10 atoms, 40 k-points, with a search for the band edges over many further k-points): 10 s on 16 vCPUs (Intel Xeon).", "Together these used 10 vCPU-minutes."]}}